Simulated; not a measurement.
{"material": "amorphous Ta₀.₈La₀.₂O₂.₃ on 4H-SiC", "family": "amorphous insulators on GaN and silicon carbide", "design": {"channel": "4H-SiC", "host": "Ta", "guest": "La", "share": 0.2, "nitrogen": 0}, "what": "one cell of amorphous Ta₀.₈La₀.₂O₂.₃", "formula": "La6Ta24O69", "method": "Quenched from the melt with the learned potential PET-MAD, which also gave the vibrations, and relaxed with its cell in r²SCAN (our DFT code). The gap with vibrations is from one snapshot, so its difference from the gap at rest is noisy. A gap is at Γ. It passes over one filled level for every 20 anions, and up to as many empty ones that are spread over fewer than ten atoms. The optical permittivity is from r²SCAN in VASP.", "check_against_measurements": {"summary": "Barriers for holes were compared with 18 photoemission values from three groups, mostly of simple oxides on GaN. A change of insulator within one group's values was 0.63 eV off, against 1.03 eV for predicting no change, but among the metal oxides alone it was hardly better than predicting no change. Barriers for electrons failed the same check (1.6 eV off, no better than no change), and oxynitrides, the interface's own dipole and the other properties are unchecked.", "properties": {"barrier for holes": {"bar": "missed, with an error in a change of 0.63 eV, where 0.5 was allowed and predicting no change gives 1.03", "least_change_taken_as_resolved": "0.65 eV"}}, "failed": {"barrier for electrons": "an error in a change of 1.63 eV, against a bar of 0.50 and 1.60 for predicting no change"}}, "known_limit": "Against 12 measured cases on GaN and SiC, ten of this method's conduction edges were within about 0.8 eV, as often high as low. MgO's was about 3 eV too low, and that of an oxide of Al and Ti 1.5 eV too high. So a change in the barrier for electrons between insulators was no better than predicting none.", "caveats": ["By our own rule, a cell is partly crystallised if its cations' strongest Bragg peak is over half a perfect crystal's. Glassy ones have 0.15 to 0.4 of it, and some lie between.", "The hybrid's gaps of these glasses can miss those of real films by about 2 eV either way. Silica's is 9.9 eV against a measured 8.9 (Afanas'ev and Stesmans, 2000), and MgO's barriers on GaN are 2.3 eV for holes and 0.1 for electrons, against a measured 1.2 and 2.8 (Supardan and colleagues, 2019)."], "quench_ps": 14.1, "partly_crystallised": false, "density_g_cm3": 6.784, "optical_permittivity_zz": 3.8, "gap_ev": {"r2scan": 4.102, "hse06": 5.153, "dielectric_dependent_pbe0": 6.04, "dielectric_dependent_pbe0_with_vibrations": 5.913}, "cations": {"La": {"anions_around": 8.0, "median_bond_angstrom": 2.554}, "Ta": {"anions_around": 5.583, "median_bond_angstrom": 1.943}}, "largest_force_left_ev_angstrom": 0.058, "structure_from_learned_potential": {"lattice_angstrom": [[11.572, 0.0, 0.0], [0.0, 11.572, 0.0], [0.0, 0.0, 11.572]], "sites_fractional": [["O", 0.082, 0.8604, 0.3277], ["Ta", 0.3364, 0.9765, 0.2887], ["O", 0.7971, 0.5468, 0.4594], ["O", 0.8304, 0.9667, 0.9371], ["Ta", 0.4333, 0.5794, 0.0378], ["O", 0.7826, 0.7447, 0.1468], ["O", 0.4081, 0.1885, 0.0847], ["Ta", 0.7772, 0.648, 0.7643], ["O", 0.2862, 0.1049, 0.3753], ["O", 0.6146, 0.5888, 0.0457], ["Ta", 0.9169, 0.6589, 0.4663], ["O", 0.1948, 0.4229, 0.5668], ["O", 0.831, 0.5003, 0.8285], ["O", 0.9038, 0.7056, 0.8671], ["O", 0.798, 0.4502, 0.2533], ["Ta", 0.9472, 0.0846, 0.6426], ["Ta", 0.2167, 0.5754, 0.5852], ["Ta", 0.4589, 0.301, 0.2005], ["O", 0.6233, 0.5984, 0.7472], ["Ta", 0.7467, 0.2923, 0.1737], ["O", 0.7904, 0.0933, 0.7374], ["O", 0.059, 0.851, 0.8962], ["O", 0.0234, 0.1073, 0.315], ["La", 0.1104, 0.6364, 0.9119], ["O", 0.3203, 0.821, 0.3168], ["O", 0.4502, 0.4178, 0.0765], ["O", 0.8878, 0.5447, 0.0726], ["O", 0.6197, 0.1175, 0.5239], ["O", 0.7931, 0.2097, 0.3199], ["O", 0.5286, 0.9951, 0.7157], ["O", 0.3143, 0.3363, 0.2501], ["O", 0.6052, 0.3821, 0.2558], ["La", 0.6831, 0.9202, 0.607], ["O", 0.6551, 0.9628, 0.1036], ["O", 0.3702, 0.8152, 0.7564], ["O", 0.2107, 0.2514, 0.8695], ["O", 0.9629, 0.6122, 0.3094], ["O", 0.0479, 0.0121, 0.5271], ["O", 0.4918, 0.208, 0.3395], ["O", 0.6519, 0.6145, 0.2834], ["Ta", 0.9758, 0.9552, 0.3897], ["Ta", 0.7367, 0.5854, 0.1438], ["La", 0.1733, 0.2497, 0.4681], ["O", 0.4593, 0.6665, 0.8968], ["O", 0.067, 0.6354, 0.5139], ["O", 0.1176, 0.4971, 0.1721], ["Ta", 0.8885, 0.4174, 0.9521], ["O", 0.8323, 0.0358, 0.5027], ["Ta", 0.9814, 0.455, 0.2463], ["Ta", 0.732, 0.8831, 0.2178], ["O", 0.047, 0.435, 0.9415], ["O", 0.2362, 0.9849, 0.1572], ["O", 0.8707, 0.2642, 0.8906], ["O", 0.8552, 0.9749, 0.2644], ["O", 0.0335, 0.3744, 0.3677], ["O", 0.2252, 0.0018, 0.9085], ["O", 0.8816, 0.8145, 0.4381], ["Ta", 0.4758, 0.6788, 0.7304], ["La", 0.2225, 0.3538, 0.0473], ["O", 0.8889, 0.2301, 0.5741], ["O", 0.7382, 0.8091, 0.7826], ["O", 0.3618, 0.2208, 0.5553], ["La", 0.1861, 0.6798, 0.2716], ["O", 0.4509, 0.9833, 0.9487], ["O", 0.3984, 0.6504, 0.1741], ["O", 0.9106, 0.912, 0.6775], ["O", 0.1558, 0.6282, 0.7277], ["Ta", 0.1656, 0.1242, 0.7957], ["O", 0.4675, 0.9977, 0.1995], ["O", 0.6427, 0.8555, 0.3436], ["O", 0.4413, 0.9666, 0.4412], ["O", 0.6321, 0.1313, 0.9307], ["O", 0.5367, 0.5354, 0.4615], ["O", 0.0919, 0.1817, 0.6559], ["Ta", 0.6628, 0.4776, 0.3927], ["O", 0.738, 0.3862, 0.0415], ["Ta", 0.4553, 0.1281, 0.4716], ["O", 0.6867, 0.3405, 0.4861], ["Ta", 0.5289, 0.0713, 0.0619], ["O", 0.2883, 0.6353, 0.4464], ["O", 0.3746, 0.5818, 0.6606], ["O", 0.2928, 0.0631, 0.7103], ["O", 0.5433, 0.7645, 0.6032], ["O", 0.9302, 0.3154, 0.1525], ["Ta", 0.397, 0.9669, 0.7935], ["Ta", 0.7866, 0.1223, 0.8997], ["Ta", 0.9786, 0.1359, 0.1593], ["Ta", 0.909, 0.87, 0.8339], ["O", 0.2819, 0.5428, 0.9851], ["La", 0.4806, 0.7213, 0.4016], ["O", 0.1068, 0.1914, 0.0928], ["O", 0.6127, 0.1995, 0.1453], ["O", 0.8229, 0.1517, 0.0823], ["O", 0.0057, 0.0613, 0.8083], ["O", 0.8505, 0.6675, 0.6271], ["Ta", 0.1466, 0.9237, 0.034], ["O", 0.1719, 0.7705, 0.0741], ["Ta", 0.7608, 0.1961, 0.4773], ["O", 0.007, 0.987, 0.0881]]}, "structure_after_r2scan": {"lattice_angstrom": [[11.499, 0.064, 0.105], [0.064, 11.986, -0.011], [0.105, -0.011, 11.153]], "sites_fractional": [["O", 0.0783, 0.8544, 0.3209], ["Ta", 0.3311, 0.9777, 0.2966], ["O", 0.7895, 0.5565, 0.4719], ["O", 0.8192, 0.9674, 0.9382], ["Ta", 0.4347, 0.5759, 0.0388], ["O", 0.7755, 0.752, 0.1378], ["O", 0.405, 0.1999, 0.0868], ["Ta", 0.7822, 0.6339, 0.7661], ["O", 0.2832, 0.1065, 0.3842], ["O", 0.6221, 0.5793, 0.0483], ["Ta", 0.9162, 0.6598, 0.466], ["O", 0.1943, 0.4337, 0.5705], ["O", 0.8358, 0.49, 0.8235], ["O", 0.8839, 0.6971, 0.889], ["O", 0.7933, 0.4513, 0.2521], ["Ta", 0.9484, 0.0803, 0.6422], ["Ta", 0.2158, 0.5809, 0.588], ["Ta", 0.456, 0.305, 0.209], ["O", 0.6292, 0.5901, 0.7328], ["Ta", 0.7416, 0.3001, 0.1703], ["O", 0.7938, 0.098, 0.7368], ["O", 0.0376, 0.8487, 0.9041], ["O", 0.022, 0.0958, 0.3252], ["La", 0.0979, 0.6356, 0.9264], ["O", 0.3232, 0.8244, 0.3187], ["O", 0.447, 0.4195, 0.0793], ["O", 0.8875, 0.5355, 0.0684], ["O", 0.622, 0.1212, 0.52], ["O", 0.8123, 0.2111, 0.3106], ["O", 0.5327, 0.988, 0.7087], ["O", 0.3102, 0.3426, 0.2653], ["O", 0.6023, 0.3828, 0.2611], ["La", 0.6831, 0.9151, 0.5897], ["O", 0.6489, 0.9736, 0.1056], ["O", 0.3809, 0.8097, 0.7633], ["O", 0.2135, 0.2345, 0.8681], ["O", 0.9436, 0.6121, 0.2984], ["O", 0.0456, 0.9848, 0.5381], ["O", 0.4856, 0.2121, 0.3479], ["O", 0.6533, 0.6141, 0.2894], ["Ta", 0.9746, 0.9485, 0.3919], ["Ta", 0.7433, 0.596, 0.1458], ["La", 0.1851, 0.2712, 0.4543], ["O", 0.4744, 0.6643, 0.9007], ["O", 0.0748, 0.6369, 0.4919], ["O", 0.117, 0.5086, 0.1628], ["Ta", 0.8957, 0.4026, 0.9466], ["O", 0.8344, 0.036, 0.4977], ["Ta", 0.9785, 0.4612, 0.2342], ["Ta", 0.7281, 0.8871, 0.214], ["O", 0.054, 0.4304, 0.934], ["O", 0.2328, 0.9797, 0.157], ["O", 0.8829, 0.2581, 0.8806], ["O", 0.8548, 0.9665, 0.2612], ["O", 0.0282, 0.3799, 0.3589], ["O", 0.2239, 0.9884, 0.8982], ["O", 0.8764, 0.8102, 0.4456], ["Ta", 0.4835, 0.6756, 0.7276], ["La", 0.2293, 0.3548, 0.0371], ["O", 0.8934, 0.2223, 0.5714], ["O", 0.7315, 0.7923, 0.7751], ["O", 0.3604, 0.2255, 0.5679], ["La", 0.1869, 0.6847, 0.2757], ["O", 0.4501, 0.9966, 0.9478], ["O", 0.4001, 0.6467, 0.1801], ["O", 0.8961, 0.9148, 0.6874], ["O", 0.1453, 0.6354, 0.7299], ["Ta", 0.1711, 0.1172, 0.7804], ["O", 0.46, 0.0104, 0.2033], ["O", 0.6429, 0.8578, 0.3488], ["O", 0.4384, 0.9729, 0.4485], ["O", 0.6329, 0.1392, 0.9297], ["O", 0.5326, 0.5304, 0.4674], ["O", 0.0998, 0.1711, 0.6368], ["Ta", 0.6647, 0.4772, 0.4015], ["O", 0.7347, 0.3723, 0.0258], ["Ta", 0.4514, 0.1288, 0.4825], ["O", 0.6985, 0.3393, 0.486], ["Ta", 0.526, 0.0829, 0.0631], ["O", 0.2957, 0.6376, 0.4472], ["O", 0.3721, 0.5852, 0.6694], ["O", 0.2993, 0.0466, 0.6952], ["O", 0.5451, 0.7596, 0.5944], ["O", 0.9268, 0.3259, 0.1352], ["Ta", 0.3995, 0.9592, 0.7907], ["Ta", 0.7899, 0.1244, 0.9047], ["Ta", 0.9797, 0.1502, 0.1719], ["Ta", 0.8852, 0.8571, 0.8411], ["O", 0.2849, 0.5466, 0.9804], ["La", 0.482, 0.7146, 0.3934], ["O", 0.1152, 0.2158, 0.1338], ["O", 0.61, 0.2042, 0.1522], ["O", 0.8253, 0.1571, 0.0825], ["O", 0.013, 0.0653, 0.8061], ["O", 0.8834, 0.657, 0.6399], ["Ta", 0.1413, 0.9243, 0.0303], ["O", 0.1659, 0.7739, 0.0742], ["Ta", 0.7656, 0.1957, 0.4735], ["O", 0.0144, 0.0185, 0.0797]]}, "run_times": ["r²SCAN and HSE06 on the channel's crystal in our DFT code (8 atoms): 8 s on 16 vCPUs (Intel Xeon).", "melt, quench and vibrations of the glass with PET-MAD, 6 runs (99 atoms): 1,501 to 2,446 s each on 4 vCPUs (AMD EPYC).", "r²SCAN relaxation of the glass in our DFT code, 6 runs (99 atoms): 170 to 598 s each on 16 vCPUs (AMD EPYC, Intel Xeon).", "levels of the glass in our DFT code, once with HSE06 and twice with dielectric-dependent PBE0, 6 runs (99 atoms): 294 to 474 s each on 16 vCPUs (AMD EPYC, Intel Xeon).", "melt and quench of the insulator on the channel with PET-MAD, 10 runs (279 atoms): 674 to 2,924 s each on 16 vCPUs (AMD EPYC, Intel Xeon).", "r²SCAN relaxation of the stack in our DFT code, 10 runs (375 atoms): 217 to 398 s each on 16 vCPUs (AMD EPYC, Intel Xeon)."]}